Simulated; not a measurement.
{"formula": "Zn2Ga5Al5", "space_group": "C2/m", "property": "electric field gradients and quadrupole couplings", "method": {"name": "r²SCAN", "program": "dft", "known_error": "In our tests on 74 crystals, 83 quadrupole couplings of various elements lay typically 10% from the measured ones, and within 25% four times in five, though small ones can be far off."}, "notes": ["The gradients are for atoms at rest. Vzz is the tensor's principal value of largest size. A coupling is the size of eQVzz/h, for the isotope's tabulated quadrupole moment Q (Stone, IAEA, INDC(NDS)-0833, 2021). A site's number counts its element's sites in the structure's order."], "caution": "Some of these results are doubtful; see the notes after them.", "values": {"sites": {"Zn": {"Vzz_1e21_V_per_m2": -4.5, "asymmetry": 0.35, "isotope": "67Zn", "quadrupole_coupling_size_MHz": 13.3, "highest_NQR_line_MHz": 3.89}, "Ga1": {"Vzz_1e21_V_per_m2": -4.55, "asymmetry": 0.41, "isotope": "69Ga", "quadrupole_coupling_size_MHz": 18.8, "highest_NQR_line_MHz": 9.66}, "Ga2": {"Vzz_1e21_V_per_m2": -4.7, "asymmetry": 0.13, "isotope": "69Ga", "quadrupole_coupling_size_MHz": 19.4, "highest_NQR_line_MHz": 9.74}, "Ga3": {"Vzz_1e21_V_per_m2": -7.3, "asymmetry": 0.06, "isotope": "69Ga", "quadrupole_coupling_size_MHz": 30.2, "highest_NQR_line_MHz": 15.1}, "Al1": {"Vzz_1e21_V_per_m2": -1.58, "asymmetry": 0.6, "Vzz_axis": "along a", "isotope": "27Al", "quadrupole_coupling_size_MHz": 5.59, "highest_NQR_line_MHz": 1.58}, "Al2": {"Vzz_1e21_V_per_m2": -1.06, "asymmetry": 0.07, "Vzz_axis": "along a", "isotope": "27Al", "quadrupole_coupling_size_MHz": 3.77, "highest_NQR_line_MHz": 1.13}, "Al3": {"Vzz_1e21_V_per_m2": -1.4, "asymmetry": 0.51, "Vzz_axis": "at 24° to its shortest bond (to Zn)", "isotope": "27Al", "quadrupole_coupling_size_MHz": 4.95, "highest_NQR_line_MHz": 1.42}}}, "structure": {"cell": {"a": 8.059, "b": 2.929, "c": 17.612, "beta": 96.18}, "sites": [["Zn", "4i", 0.2166, 0, 0.7431], ["Ga", "2a", 0, 0, 0], ["Ga", "4i", 0.2498, 0, 0.9071], ["Ga", "4i", 0.2594, 0, 0.4161], ["Al", "2c", 0, 0, 0.5], ["Al", "4i", 0.4787, 0, 0.6647], ["Al", "4i", 0.4914, 0, 0.1764]], "relaxed_in": "r²SCAN", "starting_structure": "a calculated one from the Alexandria database"}, "ground_state": {"method": "r²SCAN", "program": "dft", "energy_above_hull_meV_per_atom": 119, "magnetic_order": "none"}, "notes_on_the_results": {"notes": ["By Löwdin's projections, Al1's p orbital along the axis of Vzz holds 0.66 electrons, and the two across it 0.59 each on average; Al2's p orbital along the axis of Vzz holds 0.86 electrons, and the two across it 0.72 each on average; Al3's p orbital along the axis of Vzz holds 0.85 electrons, and the two across it 0.69 each on average. These counts move charge from anions to cations, so they compare only between sites with like neighbours, and to about 0.03 electron. In our tests an imbalance of under 0.2 electron followed the gradient poorly.", "At Zn, Ga1, Ga2 and Ga3, a coarser mesh of k-points may change the gradient by up to a quarter, or by 0.04 × 10²¹ V/m² where it is small."]}, "run_times": {"this_property": ["r²SCAN single point with electric field gradients, 2 runs (12 atoms): 11 s (432 k-points) and 19 s (972 k-points) on 16 vCPUs (AMD EPYC).", "r²SCAN single point (12 atoms, 480 k-points): 17 s on 16 vCPUs (AMD EPYC).", "Together these used 13 vCPU-minutes."]}}